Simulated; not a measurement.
{"formula": "NdB6", "space_group": "Pm-3m", "property": "relaxed structure and ground state", "method": {"name": "optB88-vdW", "program": "VASP 6.6.1", "in_general": "The crystal is relaxed with density functional theory in VASP, a plane-wave PAW code, using optB88-vdW, a nonlocal van der Waals functional, with spin. DFT starts from a learned potential's guess (PET-MAD or PET-OMat) where that lies near the starting structure, and from the starting structure too where the guess goes far. A few collinear magnetic orders are tried wherever a moment survives, and the relaxation keeps the starting symmetry unless such an order lowers it. All this is at 0 K, for perfectly ordered crystals, without zero-point energy, spin–orbit coupling or a Hubbard U. VASP gives the energies, forces and stresses, and our own optimiser moves the atoms and the cell, with the stress corrected for the finite cutoff.", "caveats": ["Holding 4f in the core can leave false steps in formation energy against La and Lu, which keep it in the valence. We haven't measured them in optB88-vdW. A frozen 4f shell overstates the lanthanides' contraction. In our r²SCAN tests against measured cells, insulators' volumes were typically 2% too large with Pr or Nd and 1 to 2% too small with Dy to Tm, against 0.5% too large with Y, La or Lu.", "Our PAW files hold the 4f electrons of Nd in the core, as those of a trivalent ion, so its 4f moments and levels are left out unless a method treats that shell by name."]}, "notes": ["Nd is calculated as trivalent, with its 4f electrons held in the core, so their moment and levels are left out.", "Holding 4f in the core can leave false steps in formation energy against La and Lu, which keep it in the valence. We haven't measured them in optB88-vdW. A frozen 4f shell overstates the lanthanides' contraction. In our r²SCAN tests against measured cells, insulators' volumes were typically 2% too large with Pr or Nd and 1 to 2% too small with Dy to Tm, against 0.5% too large with Y, La or Lu."], "structure": {"cell": {"a": 4.133}, "sites": [["Nd", "1a", 0, 0, 0], ["B", "6f", 0.1993, 0.5, 0.5]], "relaxed_in": "optB88-vdW", "starting_structure": "a measured one from the Crystallography Open Database", "before_relaxation": {"space_group": "Pm-3m", "cell": {"a": 4.128}, "sites": [["Nd", "1a", 0, 0, 0], ["B", "6f", 0.207, 0.5, 0.5]]}}, "values": {"volume_Å3_per_atom": 10.09, "density_g_per_cm3": 4.92, "formation_energy_eV_per_atom": -0.494, "band_gap_eV": 0.0, "magnetic_order_without_4f_moments": "none"}, "measured": ["Measured at an unlisted temperature: a = 4.128 Å (Blum and Bertaut, Acta Crystallographica 7, 81, 1954; COD 2311004). The relaxed volume is 0.4% larger. In the measured cell, the relaxed fractional coordinates put every atom within 0.04 Å of its measured place."], "notes_on_the_results": {"notes": ["Relaxed NdB₆: space group Pm-3m, 7 atoms in the primitive cell, 10.09 Å³ per atom, 4.92 g/cm³", "Neighbours: Nd has 24 B at 3.04 Å. B has 5 B (1 at 1.65 and 4 at 1.76 Å) and 4 Nd at 3.04 Å.", "Formation energy: −0.494 eV per atom, from double hcp Nd (space group P6_3/mmc) and α-rhombohedral B (space group R-3m).", "Magnetism: no moments survive from a start with parallel spins. Nd's 4f moment is left out, since its 4f electrons are held in the core.", "Band gap (optB88-vdW): none, so it is a metal. The density of states at the Fermi level, averaged over about 0.1 eV, is 0.11 per eV per atom."]}, "run_times": {"this_calculation": ["VASP, optB88-vdW single point, 2 runs (7 atoms): 12 s (54 k-points, spin-polarised, light settings) and 22 s (686 k-points) on 16 vCPUs (AMD EPYC).", "The learned potential PET-OMat, finite-difference Hessian to precondition DFT's relaxation (7 atoms): 16 s on 4 vCPUs (AMD EPYC).", "VASP, optB88-vdW relaxation (7 atoms, 7×7×7 k-mesh, 3 steps): 24 s on 16 vCPUs (AMD EPYC).", "VASP, optB88-vdW single point with band energies (7 atoms, 686 k-points, bands at 78 k-points): 22 s on 16 vCPUs (AMD EPYC).", "Together these used 22 vCPU-minutes."]}}